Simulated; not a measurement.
{"series": "Interstitials at the Frank partial of vacancy type (C core) in 4H-SiC", "what_changes": "the defect", "about": "These values are gathered from the members' own records, and the series may have further members that aren't given here. A pair of members is compared in the methods that have both. The methods disagree on it if two put it in opposite orders, each by more than any stated margin, and it's otherwise too close to tell if one is within that margin. Signs are counted likewise. A percentage is null where the mean size is within the margin. Agreement between methods doesn't show that they're right.", "quantities": [{"quantity": "the binding energy at the best place found, with the Fermi level at mid-gap unless a note says otherwise, in eV (positive for attraction)", "methods_and_checks": ["Plane-wave PAW DFT, on periodic arrays of dislocations 1 to 4 nm apart. r²SCAN relaxed the structures, and the other methods are single points. This kind of calculation missed its small check against measurements. In Si, r²SCAN binds neutral O 44% and neutral B 90% more strongly than measured, and neutral Au 53% more weakly, though measurements average over sites. A weaker check of sites, mostly against images of nitride alloys, passed with 9 of 10: in eight cases in GaN, AlN and diamond (four from one experiment) r²SCAN puts the solute on the observed side of the core, as its size alone would, and in GaN it picks the dislocation that gathers more Al, but not the one that gathers more Mg. Binding energies in other hosts, and the charge levels, are unchecked."], "members": [{"member": "H", "note": "Its charge is 0 at the core and +1 in the perfect crystal. Its record lists doubts.", "r²SCAN": 2.77, "HSE06": 2.54, "dielectric-dependent r²SCAN hybrid": 2.85}, {"member": "He", "note": "Its record lists doubts.", "r²SCAN": 0.64, "dielectric-dependent r²SCAN hybrid": 0.62}, {"member": "Li", "note": "Its charge is 0 at the core and +1 in the perfect crystal. Its record lists doubts.", "r²SCAN": 1.72, "HSE06": 1.4, "dielectric-dependent r²SCAN hybrid": 1.69}, {"member": "B", "note": "Its charge is 0 at the core and +1 in the perfect crystal. Its record lists doubts.", "r²SCAN": 5.78, "HSE06": 5.45, "dielectric-dependent r²SCAN hybrid": 5.75}, {"member": "C", "note": "Its record lists doubts.", "r²SCAN": 5.14, "HSE06": 5.03, "dielectric-dependent r²SCAN hybrid": 5.03}, {"member": "N", "note": "Its charge is +1 at the core and 0 in the perfect crystal. Its record lists doubts.", "r²SCAN": 4.14, "HSE06": 4.2, "dielectric-dependent r²SCAN hybrid": 4.23}, {"member": "O", "note": "Its record lists doubts.", "r²SCAN": 4.94, "HSE06": 4.74, "dielectric-dependent r²SCAN hybrid": 4.97}, {"member": "F", "note": "Its charge is 0 at the core and −1 in the perfect crystal. Its record lists doubts.", "r²SCAN": 4.46, "HSE06": 4.72, "dielectric-dependent r²SCAN hybrid": 4.84}, {"member": "Na", "note": "Its charge is 0 at the core and +1 in the perfect crystal. Its record lists doubts.", "r²SCAN": 4.02, "HSE06": 3.9, "dielectric-dependent r²SCAN hybrid": 3.94}, {"member": "Al", "note": "Its charge is +1 at the core and +3 in the perfect crystal.", "r²SCAN": 5.74, "HSE06": 5.49, "dielectric-dependent r²SCAN hybrid": 5.74}, {"member": "Si", "note": "Its charge is +1 at the core and +2 in the perfect crystal. Its record lists doubts.", "r²SCAN": 7.55, "HSE06": 7.17, "dielectric-dependent r²SCAN hybrid": 7.6}, {"member": "Ni", "note": "Its record lists doubts.", "r²SCAN": 3.91, "HSE06": 3.68, "dielectric-dependent r²SCAN hybrid": 3.74}]}]}